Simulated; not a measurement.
{"formula": "Pb3O4", "space_group": "Pbam", "property": "orbital make-up of the electronic states", "method": {"name": "r²SCAN, with Löwdin's projections of the states", "program": "our DFT code", "known_error": "In our tests on 61 crystals, our DFT code and VASP agreed within 0.05 eV on a centre and 1 point on a share nine times in ten, but another choice of orbitals often changes a share by 10 to 60% of itself, and typically moves a centre by 0.1 eV, or by 0.3 for an early metal's d and 0.7 for a metal's p."}, "notes": ["Our DFT code projects the states on free atoms' orbitals, made orthogonal by Löwdin's method, and our own script averages over energy, so counts and shares are approximate.", "A shell's centre is the mean energy of the middle 80% of its filled states, over all its element's atoms, and its marks are the means around their 10% and 90% points. Its count includes its share of the bonds, so a formally empty shell has one too.", "What a shell has below the lowest energy that is counted, as in the 2s bands of N, O and F, is left out, so its count can be short.", "Energies are from the valence-band top, and states are counted down to −12 eV, or −17 for Pb 6s. A shell may have gaps between its marks, so its centre is a mean and needn't be a level. Weight in a distant band can pull a mark far out, and the centre too.", "The shares of the highest filled and the lowest empty state are means over any states that are degenerate with them. Those within 0.3 eV can differ, since a flatter band nearby can outweigh that state.", "The rest of the states lies in shells that aren't named, such as most elements' outer s, or in no orbital, as between the atoms.", "These states are calculated without spin–orbit coupling, which would split Pb 6p.", "The remaining notes are on the crystal's structure and ground state.", "The gap in r²SCAN is typically 20 to 30% too narrow, by our tests."], "caution": "The crystal's structure or ground state is in some doubt; see the notes after the results.", "structure": {"cell": {"a": 6.952, "b": 9.948, "c": 3.449}, "sites": [["Pb", "2a", 0, 0, 0], ["Pb", "4h", 0.0071, 0.3099, 0.5], ["O", "4g", 0.1495, 0.1906, 0], ["O", "4h", 0.1559, 0.9078, 0.5]], "relaxed_in": "r²SCAN", "starting_structure": "a calculated one from the Materials Project"}, "values": {"filled_shells": {"Pb 6s": {"electrons_per_atom": 1.5, "centre_eV": -6.49, "lower_mark_eV": -8.0, "upper_mark_eV": -1.0}, "Pb 6p": {"electrons_per_atom": 1.0, "centre_eV": -3.25, "lower_mark_eV": -5.3, "upper_mark_eV": -1.3}, "O 2p": {"electrons_per_atom": 4.9, "centre_eV": -2.61, "lower_mark_eV": -5.8, "upper_mark_eV": -1.1}}, "shares_within_0.3_eV_of_the_valence_band_top_percent": {"O 2p": 58, "Pb 6s": 30, "Pb 6p": 11, "the rest": 1}, "shares_within_0.3_eV_of_the_conduction_band_bottom_percent": {"O 2p": 43, "Pb 6s": 27, "Pb 6p": 20, "the rest": 10}, "shares_of_the_highest_filled_state_percent": {"O 2p": 58, "Pb 6s": 32, "Pb 6p": 9, "the rest": 1}, "shares_of_the_lowest_empty_state_percent": {"O 2p": 38, "Pb 6p": 29, "Pb 6s": 20, "the rest": 13}}, "ground_state": {"method": "r²SCAN", "program": "our DFT code", "energy_above_hull_meV_per_atom": 35, "magnetic_order": "none"}, "notes_on_the_results": {"notes": ["The remaining notes are on the crystal's structure and ground state.", "The crystal lies 35 meV per atom above another structure of this formula, a measured one (COD 9012124) in space group P4_2/mbc."]}, "run_times": {"this_property": ["Our DFT code, r²SCAN single point with density of states (14 atoms, 84 k-points, 768-point k-mesh for the density of states): 19 s on 16 vCPUs (AMD EPYC)."]}}